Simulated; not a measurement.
{"formula": "SrMg2MnSe4", "space_group": "Cmcm", "property": "electric field gradients and quadrupole couplings", "method": {"name": "r²SCAN", "program": "dft", "known_error": "In our tests on 74 crystals, none a known magnet or with a U, 83 quadrupole couplings lay typically 10% from the measured ones, but small ones can be far off, and in four salts with nearly degenerate d orbitals Fe's Mössbauer splittings were mostly 1.6 to 3 times too large."}, "notes": ["The gradients are for atoms at rest. Vzz is the tensor's principal value of largest size. A coupling is the size of eQVzz/h, for the isotope's tabulated quadrupole moment Q (Stone, IAEA, INDC(NDS)-0833, 2021). A site's number counts its element's sites in the structure's order.", "The gradients are those of the magnetic state, whose order, uneven filling of the orbitals or slight distortion can give a site a gradient or an asymmetry that the structure's symmetry forbids. Where it makes a site's atoms differ, the largest is given. An NQR line leaves out the hyperfine field of that order, which would split it.", "The remaining notes are on the crystal's structure and ground state.", "r²SCAN can choose the wrong magnetic order, or give one to a crystal that really has none."], "caution": "The crystal's structure or ground state is in some doubt; see the notes after the results.", "values": {"sites": {"Sr": {"Vzz_1e21_V_per_m2": -2.4, "asymmetry": 0.66, "isotope": "87Sr", "quadrupole_coupling_size_MHz": 17.7, "highest_NQR_line_MHz": 2.84}, "Mg": {"Vzz_1e21_V_per_m2": 0.6, "asymmetry": 0.3, "isotope": "25Mg", "quadrupole_coupling_size_MHz": 2.91, "highest_NQR_line_MHz": 0.858}, "Mn": {"Vzz_1e21_V_per_m2": -0.63, "asymmetry": 0.13, "Vzz_axis": "along b", "isotope": "55Mn", "quadrupole_coupling_size_MHz": 5.01, "highest_NQR_line_MHz": 1.5}, "Se1": {"Vzz_1e21_V_per_m2": -8.22, "asymmetry": 0.72}, "Se2": {"Vzz_1e21_V_per_m2": 2.17, "asymmetry": 0.11}, "Se3": {"Vzz_1e21_V_per_m2": 5.0, "asymmetry": 0.44}}}, "structure": {"cell": {"a": 4.023, "b": 13.53, "c": 13.909}, "sites": [["Sr", "4c", 0, 0.1265, 0.25], ["Mg", "8f", 0, 0.3747, 0.0497], ["Mn", "4c", 0, 0.8504, 0.25], ["Se", "4a", 0, 0, 0], ["Se", "4c", 0, 0.4543, 0.25], ["Se", "8f", 0, 0.2621, 0.611]], "relaxed_in": "r²SCAN", "starting_structure": "a calculated one from the Alexandria database"}, "ground_state": {"method": "r²SCAN", "program": "dft", "energy_above_hull_meV_per_atom": 92, "magnetic_order": "antiferromagnetic"}, "notes_on_the_results": {"notes": ["By Löwdin's projections, Mn's d orbitals hold 5.46 electrons, and dxy + dx²−y² − (dxz + dyz)/2 − dz² is −0.01, with z along the axis of Vzz. These counts move charge from anions to cations, so they compare only between sites with like neighbours, and to about 0.03 electron. A positive imbalance makes Vzz more positive, but uneven p orbitals, which aren't counted, often outweigh it.", "The remaining notes are on the crystal's structure and ground state.", "Without a U, the gap in r²SCAN of a compound with moments on an open d shell can be several times too narrow."]}, "run_times": {"this_property": ["r²SCAN single point with electric field gradients (32 atoms, 48 k-points, spin-polarised): 67 s on 16 vCPUs (AMD EPYC).", "r²SCAN single point (32 atoms, 48 k-points, spin-polarised): 76 s on 16 vCPUs (AMD EPYC).", "Together these used 38 vCPU-minutes."]}}